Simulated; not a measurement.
{"formula": "RbAg2SbS4", "space_group": "P3_221", "property": "relaxed structure and ground state", "method": {"name": "BEEF-vdW", "program": "VASP 6.6.1", "in_general": "The crystal is relaxed with density functional theory in VASP, a plane-wave PAW code, using BEEF-vdW, a nonlocal van der Waals functional that was trained on molecules, solids and surfaces, with spin. DFT starts from a learned potential's guess (PET-MAD or PET-OMat) where that lies near the starting structure, and from the starting structure too where the guess goes far. A few collinear magnetic orders are tried wherever a moment survives, and the relaxation keeps the starting symmetry unless such an order lowers it. All this is at 0 K, for perfectly ordered crystals, without zero-point energy, spin–orbit coupling or a Hubbard U. VASP gives the energies, forces and stresses, and our own optimiser moves the atoms and the cell, with the stress corrected for the finite cutoff."}, "values": {"volume_Å3_per_atom": 29.3, "density_g_per_cm3": 3.9, "formation_energy_eV_per_atom": -0.429, "band_gap_eV": 1.08, "least_direct_gap_eV": 1.33, "magnetic_order": "none"}, "structure": {"cell": {"a": 6.799, "c": 17.565}, "sites": [["Rb", "3a", 0.4482, 0, "2/3"], ["Ag", "6c", 0.135, 0.3465, 0.559], ["Sb", "3b", 0.2683, 0, "1/6"], ["S", "6c", 0.0189, 0.4768, 0.9448], ["S", "6c", 0.1, 0.7691, 0.5045]], "relaxed_in": "BEEF-vdW", "starting_structure": "a measured one from the Crystallography Open Database", "before_relaxation": {"space_group": "P3_221", "cell": {"a": 6.63, "c": 16.7}, "sites": [["Rb", "3a", 0.443, 0, "2/3"], ["Ag", "6c", 0.0979, 0.3807, 0.5705], ["Sb", "3b", 0.2782, 0, "1/6"], ["S", "6c", 0.0198, 0.4934, 0.9467], ["S", "6c", 0.0924, 0.7598, 0.5079]]}}, "measured": ["Measured at an unlisted temperature: a = 6.630 Å and c = 16.700 Å (Schimek et al., Journal of Solid State Chemistry, 1996; COD 1509707). The relaxed volume is 10.6% larger. In the measured cell, the relaxed fractional coordinates put the farthest atom 0.45 Å from its measured place. One Ag atom's 4 nearest S in the measured crystal lie at a mean of 2.62 Å, and in the relaxed one the same atoms lie at a mean of 2.83 Å. One Rb atom's 6 nearest Ag in the measured crystal lie at a mean of 4.03 Å, and in the relaxed one the same atoms lie at a mean of 4.32 Å. Either the calculation or the measurement may be at fault, since published coordinates are often much less sure than the cell."], "notes_on_the_results": {"notes": ["Relaxed RbAg₂SbS₄: space group P3_221, 24 atoms in the primitive cell, 29.30 Å³ per atom, 3.90 g/cm³", "Neighbours: Rb has 8 S (4 at 3.53, 2 at 3.57 and 2 at 3.59 Å). Ag has 4 S (2 at 2.46, 1 at 3.15 and 1 at 3.26 Å, the nearest two 169° apart) and 1 Ag at 3.24 Å [AgS₄, with angles of 83 to 169°; 2 more S at 3.84 to 3.93 Å]. Sb has 4 S (2 at 2.38 and 2 at 2.39 Å) [SbS₄ tetrahedron]. S1 has 1 Sb at 2.38 Å, 2 Ag at 2.46 and 3.26 Å and 2 Rb at 3.53 and 3.59 Å. S2 has 1 Sb at 2.39 Å, 2 Ag at 2.46 and 3.15 Å and 2 Rb at 3.53 and 3.57 Å. The shortest Ag–Sb distance is 3.71 Å.", "DFT ends in this structure both from the starting structure and from a learned potential's guess.", "Formation energy: −0.429 eV per atom, from bcc Rb (space group Im-3m), fcc Ag (space group Fm-3m), rhombohedral Sb (space group R-3m) and orthorhombic S₈ (space group Fddd).", "Magnetism: no moments survive from a start with parallel spins.", "Band gap (BEEF-vdW): 1.08 eV, indirect, from M to Γ. The least direct gap is 1.33 eV, at a point near k = (0, 0, 0.2). Here k is in the reciprocal axes of the conventional cell."]}, "run_times": {"this_calculation": ["VASP, BEEF-vdW single point, 3 runs (24 atoms): from 1.9 min (9 k-points, spin-polarised, light settings) to 4.0 min (36 k-points) on 32 vCPUs, summing to 8.2 min.", "The learned potential PET-OMat, finite-difference Hessian to precondition DFT's relaxation, 2 runs (24 atoms): 16 to 17 s each on 4 vCPUs (AMD EPYC).", "VASP, BEEF-vdW relaxation, 2 runs (24 atoms): 14 min (9 k-points, 9 steps) and 35 min (36 k-points, 10 steps) on 32 vCPUs (AMD EPYC).", "VASP, BEEF-vdW single point with band energies (24 atoms, 36 k-points, bands at 29 k-points): 13 min on 32 vCPUs (AMD EPYC).", "Together these used 38 vCPU-hours."]}}